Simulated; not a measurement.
{"formula": "BaPt2S4", "space_group": "P2_1/m", "property": "Seebeck coefficient against doping and temperature", "of": {"carriers": "electrons"}, "method": {"name": "Boltzmann equation at a constant relaxation time, on r²SCAN's bands with spin–orbit coupling", "program": "The DFT code and BoltzTraP2 26.3.1", "known_error": "In our only tests with gaps over 1 eV in r²SCAN, on three oxides and TiCoSb, whose gaps reach 2.2 eV, it fell short of all 14 measured coefficients, typically by a third."}, "notes": ["BoltzTraP2 interpolated the bands from 287 k-points that symmetry leaves distinct, and misses further points near the edges by about 1 meV.", "Each mass is that of one parabolic band with as many electrons and the same conductivity or Seebeck coefficient.", "The values without an axis are for grains of all orientations side by side. In so low a symmetry the axes are the conductivity's principal ones, which are found anew at each doping and temperature.", "While one sign of carrier conducts, the coefficient depends on how the relaxation time changes with energy, and not on its length. The second set of values has scattering in proportion to the density of states, which in doped crystals missed measurements by more, nearly always falling short, and sometimes had the wrong sign.", "The highest power factor is sought among the dopings of 10¹⁷ to 10²¹ per cm³ that give the coefficient the carriers' own sign, and leave the Fermi level within 0.5 eV of the gap.", "Doping only moves the Fermi level in the static crystal's bands, which is crude at 10²¹ per cm³. Phonon drag and polarons are left out, and whether the crystal can be so doped or so heated isn't calculated.", "The remaining notes are on the crystal's structure and ground state.", "The gap in r²SCAN is typically 20 to 30% too narrow, by our tests."], "values": {"net_doping_per_cm3": [1e+18, 1e+19, 1e+20, 1e+21], "seebeck_coefficient_microvolt_per_K": {"300 K": [-554, -356, -163, -29], "600 K": [-624, -426, -230, -62], "900 K": [-663, -468, -271, -94]}, "seebeck_coefficient_with_scattering_by_density_of_states_microvolt_per_K": {"300 K": [-529, -332, -142, -8], "600 K": [-595, -397, -201, -24], "900 K": [-628, -431, -233, -43]}, "seebeck_coefficient_by_axis_microvolt_per_K": {"best conducting": {"300 K": [-547, -349, -157, -31], "600 K": [-618, -420, -224, -60], "900 K": [-657, -461, -264, -85]}, "second": {"300 K": [-566, -368, -172, -34], "600 K": [-634, -436, -238, -64], "900 K": [-670, -474, -276, -90]}, "third": {"300 K": [-561, -363, -170, -8], "600 K": [-630, -432, -235, -63], "900 K": [-672, -482, -286, -136]}}, "conductivity_over_relaxation_time_1e18_per_ohm_m_s": {"300 K": [0.025, 0.25, 2.6, 25], "600 K": [0.026, 0.26, 2.6, 24], "900 K": [0.025, 0.25, 2.5, 22]}, "conductivity_over_relaxation_time_by_axis_1e18_per_ohm_m_s": {"best conducting": {"300 K": [0.047, 0.47, 4.8, 42], "600 K": [0.047, 0.47, 4.7, 40], "900 K": [0.044, 0.44, 4.4, 36]}, "second": {"300 K": [0.019, 0.19, 2.1, 24], "600 K": [0.022, 0.22, 2.3, 22], "900 K": [0.022, 0.22, 2.2, 20]}, "third": {"300 K": [0.0086, 0.086, 0.92, 9.6], "600 K": [0.0095, 0.095, 0.97, 8.6], "900 K": [0.0096, 0.095, 0.96, 8.9]}}, "undoped_seebeck_coefficient_microvolt_per_K": {"900 K": -378}, "undoped_seebeck_coefficient_with_scattering_by_density_of_states_microvolt_per_K": {"900 K": -749}, "undoped_seebeck_coefficient_by_axis_microvolt_per_K": {"best conducting": {"900 K": -476}, "second": {"900 K": -529}, "third": {"900 K": 106}}, "undoped_conductivity_over_relaxation_time_1e18_per_ohm_m_s": {"900 K": 0.0022}, "undoped_conductivity_over_relaxation_time_by_axis_1e18_per_ohm_m_s": {"best conducting": {"900 K": 0.0036}, "second": {"900 K": 0.0018}, "third": {"900 K": 0.0013}}, "undoped_carriers_of_each_sign_per_cm3": {"900 K": 6.4e+16}, "fermi_level_above_the_conduction_band_bottom_eV": {"300 K": [-0.11, -0.04, 0.03, 0.26], "600 K": [-0.26, -0.14, 0.0, 0.25], "900 K": [-0.43, -0.25, -0.06, 0.22]}, "conductivity_mass_in_electron_masses": {"300 K": [1.1, 1.1, 1.1, 1.1], "600 K": [1.1, 1.1, 1.1, 1.2], "900 K": [1.1, 1.1, 1.1, 1.3]}, "seebeck_mass_in_electron_masses": {"300 K": [1.6, 1.6, 1.5, 0.97], "600 K": [1.4, 1.4, 1.3, 1.1], "900 K": [1.3, 1.3, 1.2, 1.1]}, "highest_power_factor_over_relaxation_time_1e10_W_per_m_K2_s": {"300 K": 7.0, "600 K": 16, "900 K": 24}, "doping_at_that_power_factor_per_cm3": {"300 K": 1e+20, "600 K": 2e+20, "900 K": 4e+20}, "seebeck_coefficient_at_that_power_factor_microvolt_per_K": {"300 K": -151, "600 K": -158, "900 K": -166}, "gap_of_these_bands_eV": 1.42}, "structure": {"cell": {"a": 6.868, "b": 6.919, "c": 7.087, "beta": 109.72}, "sites": [["Ba", "2e", 0.2799, 0.25, 0.4939], ["Pt", "2a", 0, 0, 0], ["Pt", "2e", 0.5094, 0.25, 0.005], ["S", "2e", 0.0162, 0.25, 0.7861], ["S", "2e", 0.7877, 0.25, 0.5028], ["S", "4f", 0.3605, 0.0037, 0.1334]], "relaxed_in": "r²SCAN", "starting_structure": "a guess, made by putting other elements into another crystal's structure, and relaxing or resizing it with learned potentials"}, "ground_state": {"method": "r²SCAN", "program": "dft", "energy_above_hull_meV_per_atom": 0, "magnetic_order": "none"}, "notes_on_the_results": {"notes": ["The bands have a gap of 1.42 eV, against a gap of 1.42 eV without spin–orbit coupling.", "Within 0.3 eV of their bottom, the conduction bands have minima at the zone-boundary point k = (0.5, 0, −0.5) (one valley). Here k is in the reciprocal axes of the conventional cell. Valleys with a barrier of under 15 meV between them count as one.", "The undoped values hang on the gap, and the coefficient above all on the assumption that electrons and holes have the same relaxation time. At 900 K they hold only for a perfect crystal, since a real one's defects can outnumber so few carriers. At 300 and 600 K the gap is too wide for the sums to give them."]}, "run_times": {"this_property": ["r²SCAN+SOC single point with band energies, 3 runs (14 atoms, 36 k-points): from 16 s (bands at 35 k-points) to 2.9 min (bands at 244 k-points) on 16 vCPUs, summing to 3.5 min.", "BoltzTraP2, band interpolation and Boltzmann transport (14 atoms, 12 bands, 287 irreducible k-points): 5 s on 4 vCPUs (AMD EPYC).", "BoltzTraP2, band interpolation and search for valleys (14 atoms, 12 bands, 287 irreducible k-points): 3 s on 4 vCPUs (AMD EPYC).", "Together these used 56 vCPU-minutes."]}}